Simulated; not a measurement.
{"formula": "PbF2", "space_group": "Fm-3m", "property": "the optical frequencies, with the atoms that move in each", "method": {"name": "lattice dynamics at Γ, starting from the crystal as relaxed in r²SCANh", "program": "our DFT code", "run_in": "r²SCANh", "as_run": ["Our DFT code calculated the vibrations at Γ by perturbation theory in r²SCANh, for the relaxed crystal."], "in_general": "The harmonic frequencies at the zone centre of the primitive cell are calculated in the ground state's own method and magnetic order, for a metal or an insulator. They leave out the longitudinal shift, anharmonicity and the rest of the zone, so they can't show that a crystal is stable. Against 15 or more crystals' measurements, r²SCAN's and HSE06's highest frequency was typically 2 or 3% off, more if soft. Our DFT code gives the force constants, or VASP the forces on displaced atoms, from which our own scripts take them. The scripts impose the crystal's symmetry and the acoustic sum rule, and find the modes."}, "notes": ["Our DFT code calculated the vibrations at Γ by perturbation theory in r²SCANh, for the relaxed crystal."], "structure": {"cell": {"a": 5.913}, "sites": [["Pb", "4a", 0, 0, 0], ["F", "8c", 0.25, 0.25, 0.25]], "relaxed_in": "r²SCANh", "starting_structure": "a measured one from the Crystallography Open Database"}, "values": {"lowest_optical_vibration_at_Γ_in_cm⁻¹": 103, "highest_vibration_at_Γ_without_the_longitudinal_shift_in_cm⁻¹": 251}, "notes_on_the_results": {"notes": ["Optical vibrations at Γ in cm⁻¹, each with the element that has the largest share of its kinetic energy: 103 (×3, 85% F), 251 (×3, 100% F). In a polar crystal these are the transverse frequencies.", "Each element's frequency in cm⁻¹, if one of its atoms moved in every primitive cell, all in step, with the other atoms held, as a root mean square over sites and directions: Pb 40 and F 189. The root mean square of all the frequencies at Γ, with the three acoustic ones as zero, is 156 cm⁻¹."]}, "run_times": {"this_calculation": ["Our DFT code, r²SCANh DFPT Γ-point phonons with their ground state (3 atoms, 6×6×6 k-mesh): 22 s on 16 vCPUs (Intel Xeon)."]}}